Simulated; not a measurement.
{"property": "adsorption energy", "adsorbate": "Hacac", "adsorbate_name": "acetylacetone (enol)", "adsorbate_formula": "C5H8O2", "surface": "bare monoclinic WO₃(001)", "series": ["Adsorption of Hacac on bare oxides, changing the oxide"], "definition": "The energy of the slab with one adsorbate, less those of the relaxed clean slab and the free adsorbate, so that a negative one means binding. It has no zero-point, thermal or spin–orbit term.", "method": "Plane-wave PAW DFT, with a dipole correction and Gaussian smearing of 0.01 eV, extrapolated to none. r²SCAN+rVV10 relaxed the slabs at a cutoff of 570 eV with a shifted 2×2 mesh. rev-vdW-DF2, RPBE-D3, HSE06-D3 and ωB97M-V are self-consistent single points on those structures, at 510 eV (570 for ωB97M-V). D3 is the dftd3 library's, with zero damping for RPBE and Becke–Johnson damping for HSE06. The free adsorbate is in a box, at Γ, relaxed from a conformer that the learned potential OrbMol chose. The DFT code's cutoffs are the middle of a smooth edge, and its single points have its search for lower electronic states. The slab's runs have no spin, and that with the adsorbate was tested for a magnetic state.", "slab": "The slab was cut from the bulk crystal, with 4 layers of octahedra, of which the lowest 2 are held. Half of the outer W keep their upright O. Its back is bare and relaxed. Its cell has 96 O and 32 W, and one adsorbate on one side, which is 0.92 per nm².", "search": "The learned potential PET-MAD with D3 and another learned potential proposed poses from 240 starts and 48 further moves. DFT took a few steps in 10 trials, and went on to relax 4. The search was for the whole molecule, and didn't look for its reactions, whose products may lie much lower. Starts were put in contact, so a barrier may lie between the gas and a structure here.", "known_errors": "Against 25 measured energies of small molecules on bare MgO, TiO₂ and ZnO, r²SCAN+rVV10 passed our check. It missed them by 0.12 eV on average (20% of their mean), always binding too strongly, and changes between like cases by 0.08 eV (23%). The other methods' errors in the energies were 9% in rev-vdW-DF2, 17% in RPBE-D3, 24% in HSE06-D3 and 19% in ωB97M-V. In 76 adsorptions of molecules on silicon and, less often, its oxide and nitride, mostly weak ones, the mean differences from our values corrected to CCSD(T) were 8% (0.05 eV) for r²SCAN+rVV10, 10% for rev-vdW-DF2, 12% for ωB97M-V, 15% for RPBE-D3 and 17% for HSE06-D3. In 70 random cases, two searches that were at least as thorough as this one differed by over 0.05 eV in five (by up to 1.2 eV, or about 50%), and in a sixth only one of them found a minimum with the molecule whole. So a lower structure is missed in a few per cent or more. In 25 cases, 1.3 to 2 times the area moved the energy by 0.02 eV on average (1%), and 0.19 at most. In 27 cases on nine crystalline faces, a slab half as thick again moved it by 0.01 eV on average (1%) and 0.08 at most, but on rutile TiO₂(110) the thickness moved it by up to 0.3 eV (12%).", "notes": ["The crystal's relaxed lattice is up to 2.5% from the measured one (Acta Cryst. B 25, 1420), and the slab's W planes lie 3 to 4% further apart than in that relaxed crystal."], "adsorption_energy_eV": {"r²SCAN+rVV10": -1.41, "rev-vdW-DF2": -1.13, "RPBE-D3": -0.92, "HSE06-D3": -1.19, "ωB97M-V": -1.42}, "agreement": "The 5 functionals agree on the sign. They span 0.50 eV, or 35% of r²SCAN+rVV10's value.", "log10_of_the_desorption_rate_per_s": {"about": "Only an estimate, which takes the binding energy for the barrier. Its prefactor of 1e16 per second is assumed, and could be off by two or three powers of ten. Each 0.1 eV of error in the energy is about another, and r²SCAN+rVV10 mostly binds too strongly, so the true rate is probably higher, and may lie outside the range. A reaction may come first.", "150 °C": {"r²SCAN+rVV10": -1, "range_over_the_functionals": [-1, 5]}, "300 °C": {"r²SCAN+rVV10": 4, "range_over_the_functionals": [4, 8]}}, "in_r²SCAN+rVV10": {"geometry": {"about": "A bond here is a distance within 0.4 Å of the sum of two covalent radii, or 0.3 Å with H.", "binding": "1 of its O is bonded to 1 W of the surface.", "bonds_to_the_surface": {"adsorbate O (which had bonds to 1 C) to surface W (which had bonds to 5 O)": {"ang": [2.27], "bond_index_ICOBI": [0.27]}}, "height_of_its_lowest_O_over_the_outermost_O_ang": -0.12, "its_most_changed_bonds_free_and_adsorbed_ang": {"O–H": [[1.036, 0.987]], "C–O": [[1.254, 1.272], [1.312, 1.308]], "C–C": [[1.501, 1.488], [1.426, 1.415], [1.486, 1.483], [1.376, 1.377]]}, "largest_move_in_the_slab_but_for_H_ang": {"O": 0.2}, "shortest_distance_to_its_periodic_images_ang": 5.04}, "parts_of_the_energy_eV": {"straining_the_slab": 0.3, "straining_the_adsorbate": 0.12, "between_its_periodic_images_without_the_slab": 0.01, "joining_the_two_in_those_shapes": -1.84}, "rVV10's_term_within_the_whole_eV": -0.46, "bader_charges_e": {"net_on_the_adsorbate's_atoms": 0.1, "at_its_closest_bonds_before_and_after": {"adsorbate O (which had bonds to 1 C)": [-1.2, -1.24], "surface W (which had bonds to 5 O)": [3.13, 3.18]}}, "dipole_of_the_free_adsorbate_debye": 3.12, "shift_of_the_vacuum_level_on_adsorption_eV": -1.51, "other_relaxed_structures": [{"binding": "1 of its O is bonded to 1 W of the surface.", "closest_bonds": ["adsorbate O (which had bonds to 1 C) to surface W (which had bonds to 5 O), 2.26 Å"], "energy_from_the_same_zero_eV": -1.35}, {"binding": "No atom of it is within bonding distance of the surface, and it has no ordinary hydrogen bond.", "energy_from_the_same_zero_eV": -0.55}], "structure": {"about": "In Å, from the slab's nearest atom, with z along the outward normal.", "cell_ang": [[10.416, 0.0, 0.0], [-0.042, 10.416, 0.0], [0.0, 0.0, 37.0]], "adsorbate": ["C -1.36 -0.13 3.53", "C 0.12 -0.10 3.34", "O 0.62 -0.04 2.18", "C 0.95 -0.18 4.48", "C 2.33 -0.23 4.43", "C 3.19 -0.36 5.63", "O 3.00 -0.19 3.30", "H -1.71 -1.16 3.40", "H -1.86 0.49 2.79", "H -1.63 0.20 4.53", "H 0.48 -0.23 5.45", "H 3.88 0.49 5.66", "H 2.61 -0.39 6.54", "H 3.80 -1.26 5.54", "H 2.34 -0.10 2.57"], "nearest_atoms_of_the_slab": ["W 0.00 0.00 0.00", "O -2.64 -2.95 2.31", "O -2.97 2.55 2.31", "O 2.48 2.32 2.32", "O -1.19 1.42 0.56", "O 2.19 -2.68 2.26", "O 3.72 -1.12 0.60", "O 1.40 1.20 0.00", "O 1.13 -1.48 0.01", "O -1.44 -1.17 0.62", "W -2.63 2.61 0.65", "W 2.58 -2.62 0.61", "W -2.60 -2.60 0.65", "O 4.02 1.41 0.23", "W 2.58 2.62 0.65", "O -3.82 1.12 0.12", "O -4.13 -1.43 0.57", "W 5.18 -0.05 -0.06"]}}, "orbital_levels_from_the_vacuum_eV": {"about": "A thin slab's edges differ from a thick crystal's, and may be those of either face. An empty level within 1.2 eV of the vacuum is left out.", "r²SCAN+rVV10": {"clean_slab_over_the_whole_zone": {"highest_filled": -8.24, "lowest_empty": -6.9}, "free_adsorbate": {"highest_filled": -6.14, "lowest_empty": -2.11}, "clean_slab_on_the_mesh": {"highest_filled": -8.37, "lowest_empty": -6.31}, "with_the_adsorbate_on_the_mesh": {"highest_filled": -6.32, "lowest_empty": -4.8, "shares_of_those_on_the_adsorbate": [0.96, 0.0]}}, "HSE06": {"clean_slab_over_the_whole_zone": {"highest_filled": -8.99, "lowest_empty": -6.78}, "free_adsorbate": {"highest_filled": -6.67, "lowest_empty": -1.78}, "clean_slab_on_the_mesh": {"highest_filled": -9.12, "lowest_empty": -6.17}, "with_the_adsorbate_on_the_mesh": {"highest_filled": -6.83, "lowest_empty": -4.65, "shares_of_those_on_the_adsorbate": [0.97, 0.0]}}}, "runs_below": "They are those on the slab with its adsorbate, and any that ran out of memory. The references' had like inputs, and are left out with their warnings. The first steps were stopped after six on purpose, which the DFT code can call a failure.", "run_times": ["relaxations with a learned potential, and not DFT (143 atoms): 46 s on one shared H100.", "search for poses with the learned potential PET-MAD-S 1.6.0 and D3 (143 atoms): 2,213 s on 16 vCPUs (AMD EPYC).", "r²SCAN+rVV10 first steps from several poses in the DFT code, 3 runs (143 atoms): 653 to 1,360 s each on 8 vCPUs (AMD EPYC, Intel Xeon).", "r²SCAN+rVV10 relaxation, 4 runs (143 atoms): 480 to 911 s each on 8 vCPUs (AMD EPYC).", "r²SCAN+rVV10 single point, 3 runs (143 atoms): 355 to 984 s each on 16 vCPUs (AMD EPYC, Intel Xeon).", "rev-vdW-DF2 and RPBE single points (143 atoms): 184 s on 8 vCPUs (Intel Xeon).", "HSE06 single point (143 atoms): 1,135 s on 16 vCPUs (AMD EPYC).", "run in the DFT code that needed more memory: 3,916 s on 16 vCPUs (Intel Xeon).", "ωB97M-V single point (143 atoms): 2,014 s on 32 vCPUs (AMD EPYC)."]}